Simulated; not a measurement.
{"formula": "BaCaNi3Ge2", "space_group": "Pmma", "property": "optical response and colour of a metal", "method": {"name": "r²SCAN", "program": "dft", "known_error": "In our tests on 21 metals, its reflectance near 633 nm missed the measured one by 4 percentage points in the median, but by 19 to 28 in copper, TiN and AuAl₂, and in an earlier test by 38 in VN."}, "notes": ["The spectrum is that of independent particles, without local fields or spin–orbit coupling. The free electrons' damping isn't calculated, but taken as 0.1 eV. The transitions between bands are smeared by 0.1 eV, and their lifetimes, which would smooth peaks and dips, are left out.", "A reflectance is a flat surface's at normal incidence, and the colour is that of its mirror reflection in daylight. They and ε are means over polarisations. The film is free-standing and has that mean ε, and the sunlight is AM1.5G. The sphere is far smaller than the wavelength, and a value for a range is a mean over photon energy.", "The lowest plasmon is taken as the first energy at which ε₁ rises through zero with an ε₂ under 2, or under 5 if that zero is sharp. The strongest peak of energy loss can lie far higher. Over 8 eV ε₁ often grazes zero, so the plasmon can be many eV wide, and another zero could have counted. Its energy hasn't been tested against measurement."], "structure": {"cell": {"a": 9.476, "b": 4.041, "c": 7.318}, "sites": [["Ba", "2a", 0, 0, 0], ["Ca", "2f", 0.25, 0.5, 0.3384], ["Ni", "2e", 0.25, 0, 0.6584], ["Ni", "4j", 0.0744, 0.5, 0.637], ["Ge", "2c", 0, 0, 0.5], ["Ge", "2f", 0.25, 0.5, 0.8548]], "relaxed_in": "r²SCAN", "starting_structure": "a calculated one, made by putting other elements into a structure from the Materials Project or the Crystallography Open Database and relaxing it with the learned potential PET-OMat"}, "values": {"unscreened_plasma_energy_of_free_electrons_eV": 2.57, "least_unscreened_plasma_energy_over_polarisations_eV": 1.04, "polarisation_of_plasmon_and_onset": "along b", "lowest_plasmon_eV": 12.11, "interband_onset_eV": null, "reflectance_percent": {"450 nm": 46, "550 nm": 50, "633 nm": 50, "650 nm": 52}, "permittivity_at_633_nm": {"ε1": -1.9, "ε2": 12}, "interband_ε2": {"0.5 eV": 45, "0.75 eV": 38, "1 eV": 31, "1.25 eV": 27, "1.5 eV": 21, "2 eV": 12, "3 eV": 6.9, "5 eV": 5.9}, "plasmonic_quality_−ε1/ε2_at_633_nm": 0.16, "colour_CIELAB": {"L*": 76, "a*": -2, "b*": 4, "C*": 4}, "sunlight_absorbed_by_an_opaque_piece_percent": 45, "daylight_through_a_10_nm_film_percent": 34, "width_of_hyperbolic_range_eV": 0.0, "absorption_of_a_small_sphere_in_water_um2_per_um3": {"400 to 700 nm": 26, "700 to 1350 nm": 5.9}, "mean_interband_ε2_from_800_to_2500_nm": 31}, "ground_state": {"method": "r²SCAN", "program": "dft", "energy_above_hull_meV_per_atom": 44, "magnetic_order": "none"}, "notes_on_the_results": {"notes": ["The free electrons' plasma energy is 2.57 eV (2.9 along a, 3.2 along b and 1.0 along c). The plasmon is given for light polarised along b, where the crystal conducts best. That polarisation's ε₁ first rises through zero at 3.95 eV, but with an ε₂ of 4.4 that is too damped to count as a plasmon. With such a loss a zero counts only if its width is under a fifth of its energy, and this one's width is 1.95 eV. The lowest zero that is sharp, or has little loss, is the plasmon at 12.11 eV.", "For light polarised along b, the ε₂ of the transitions between bands is already over 1 at 0.3 eV, the lowest energy that is looked at, so no onset is given. A clear window, in which it stays under 1 just above the plasmon, is looked for only where the plasmon lies under 5 eV.", "At 633 nm, by axis, ε is −2.2 + 11i along a, −4.4 + 12i along b and 0.76 + 14i along c. Depending on the polarisation, it reflects 49% along a, 54% along b and 47% along c, a contrast of 7 points.", "The absorption of a small sphere of it in water has no strong, clear peak between 0.5 and 5 eV, but rises to 62 μm² per μm³ by 5 eV. The sphere's plasmon needs ε₁ near −3.5 and a small ε₂.", "From 0.3 eV, the lowest energy that is looked at, to 1.59 eV, ε₁ is negative for one polarisation and positive for another, and that is the widest of several such stretches. But to count as hyperbolic it has to be larger in size than ε₂ in both, and no such range is 0.05 eV wide. Within that stretch it comes nearest at 1.18 eV, where ε is −0.11 + 26i along a, −17 + 31i along b and 16 + 28i along c."]}, "run_times": {"this_property": ["r²SCAN single point with independent-particle optics (14 atoms, 216 k-points, 108-point k-mesh for the optics, 235 bands, k·p interpolation between the k-points): 4.0 min on 4 vCPUs (AMD EPYC)."]}}